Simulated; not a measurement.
{"formula": "SrAl2S4", "space_group": "Fddd", "property": "point defect", "of": {"defect": "Si on Al's site", "site": ["Al", "32h", 0.1219, 0.2627, 0.7504]}, "method": {"name": "HSE06 supercell at one k-point, with the atoms held where r²SCAN left them after a search in PBEsol, and corrected for its size", "program": "VASP 6.6.1, with our DFT code for the band gap and the permittivities, and pydefect 0.10.1 for the correction", "known_error": "Twenty donors' levels were 0.13 eV from measured ones on average, but the eight deeper than 0.1 eV were 0.3 off and the worst 1.2."}, "notes": ["Only the nearest neighbours are listed, so longer bonds may be left out.", "The remaining notes are on the crystal's structure and ground state.", "The gap in r²SCAN is typically 20 to 30% too narrow, by our tests."], "caution": "Some of these results are doubtful; see the notes after them.", "structure": {"origin_choice": 2, "cell": {"a": 12.174, "b": 20.55, "c": 21.04}, "sites": [["Sr", "8a", 0.125, 0.125, 0.125], ["Sr", "8b", 0.125, 0.125, 0.625], ["Sr", "16g", 0.125, 0.125, 0.3736], ["Al", "32h", 0.084, 0.303, 0.2499], ["Al", "32h", 0.1219, 0.2627, 0.7504], ["S", "32h", 0.0007, 0, 0.9189], ["S", "32h", 0.0009, 0.2503, 0.6693], ["S", "32h", 0.0097, 0.3459, 0.4992], ["S", "32h", 0.014, 0.0747, 0.7507]], "relaxed_in": "r²SCAN", "starting_structure": "a calculated one from the Materials Project"}, "values": {"host_band_gap_eV": 4.81, "stable_charges": [1, -1, -3], "further_charges_may_be_stable": true, "transition_levels": [{"charges": "+1/-1", "above_valence_band_eV": 3.53, "below_conduction_band_eV": 1.28}, {"charges": "-1/-3", "above_valence_band_eV": 4.71, "below_conduction_band_eV": 0.1}]}, "ground_state": {"method": "r²SCAN", "program": "our DFT code", "energy_above_hull_meV_per_atom": 0, "magnetic_order": "none"}, "notes_on_the_results": {"notes": ["Charges from +1 to −3 were calculated, in a supercell of 56 atoms whose images lie 11.9 Å apart. There, at one mean-value k-point, away from Γ, VASP relaxed 22 defect structures with PBEsol, and then, with r²SCAN, the best at each charge that the defect held. A relaxation stops, often at its first step in the second functional, once it is predicted to gain under 4 meV more in the first or 8 meV in the second, and that gain is counted. One that runs out of steps may have up to 50 meV left. The size correction (after Kumagai and Oba) uses a static permittivity of 7.4 to 8.2 by axis. Of two sites it is on the one that is lowest at a charge of +1, by 0.02 eV in PBEsol. Its other charges were started only there, and on another site its levels may differ.", "VASP then ran HSE06 on five of the defect's structures and on the perfect cell, with the atoms held. Those are the states that were stable in r²SCAN or might become so, and the hybrid hasn't tested any other charge. The valence-band top is the perfect cell's highest level, moved by r²SCAN's step from its k-point to the true top, and the gap of 4.8 eV is HSE06's by our DFT code.", "As the Fermi level rises through the gap, the defect's charge goes from +1 to −1, then −3. (+1/−1) lies 3.53 eV above the valence-band top and 1.28 eV below the conduction-band bottom. It takes more than one electron at once (negative U), and there the charge 0 lies 0.29 eV higher. (−1/−3) lies 4.71 eV above the valence-band top and 0.10 eV below the conduction-band bottom. It takes more than one electron at once, but there the charge −2 lies 0.07 eV higher, so near that a negative U isn't shown.", "Counting from the valence-band top, the study from r²SCAN's energies, in the same gap, has (+1/−1) at 3.53 eV; (−1/−3) at 4.75 eV.", "At a charge of +1, it has 4 S at 2.13 to 2.15 Å, where Al had 4 S at 2.24 to 2.27 Å. At a charge of −1, it has 3 S at 2.21 to 2.29 Å, where Al had 4 S at 2.24 to 2.27 Å (of which 1 S is now 4.02 Å away), and lies 1.3 Å off the site, and one S atom has moved 1.2 Å off its site. At a charge of −3, it has 2 S at 2.37 Å and 1 Al at 2.78 Å, where Al had 4 S at 2.24 to 2.27 Å (of which 2 S are now 3.18 to 3.67 Å away), and lies 1.0 Å off the site, and one S atom has moved 1.8 Å away from the defect's site.", "That near the conduction-band bottom, and at so high a charge, (−1/−3) may not lie in the gap at all, given the error of the correction for the cell's size.", "HSE06 often makes so wide a gap too narrow, by a few tenths of an eV or, in the widest, by over 2 eV, so levels may lie further from one edge or both than is given, and one just inside the true gap may be missed."]}, "run_times": {"this_property": ["Our DFT code, r²SCAN single point (56 atoms, 2×2×2 k-mesh): 31 s on 4 vCPUs (AMD EPYC).", "Our DFT code, HSE06 single point with band energies (56 atoms, 4 k-points, bands at 1 k-point): 3.6 min on 32 vCPUs (AMD EPYC).", "Our DFT code, r²SCAN single point with band energies (56 atoms, 3×3×3 k-mesh, bands at 4 k-points): 23 s on 16 vCPUs (AMD EPYC).", "Our DFT code, r²SCAN DFPT Γ-point phonons, permittivity and Born charges with their ground state (56 atoms, 2×2×2 k-mesh, further k-points of its own for the field's response): 3.5 min on 16 vCPUs (AMD EPYC).", "pydefect, finite-size charge corrections, 27 runs: 2 to 3 s each on 4 vCPUs, summing to 59 s.", "Its runs, timed or not, include those on the perfect crystal, and the semilocal search for the defect's structures."]}}